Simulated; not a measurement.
{"formula": "Cu6ZnFe2Sn3S12", "space_group": "I-4", "property": "electric field gradients and quadrupole couplings", "method": {"name": "r²SCAN", "program": "dft", "known_error": "In our tests on 74 crystals, none a known magnet or with a U, 83 quadrupole couplings lay typically 10% from the measured ones, but small ones can be far off, and in four salts with nearly degenerate d orbitals Fe's Mössbauer splittings were mostly 1.6 to 3 times too large."}, "notes": ["The gradients are for atoms at rest. Vzz is the tensor's principal value of largest size. A coupling is the size of eQVzz/h, for the isotope's tabulated quadrupole moment Q (Stone, IAEA, INDC(NDS)-0833, 2021). A site's number counts its element's sites in the structure's order.", "Spin–orbit coupling is left out, which can move the gradients at and beside Sn. In our tests it moved some heavy elements' by next to nothing, and Bi's in Bi₂Se₃ by over half.", "The remaining notes are on the crystal's structure and ground state.", "r²SCAN can choose the wrong magnetic order, or give one to a crystal that really has none."], "caution": "The crystal's structure or ground state is in some doubt; see the notes after the results.", "values": {"sites": {"Cu1": {"Vzz_1e21_V_per_m2": -0.67, "asymmetry": 0.0, "Vzz_axis": "along c", "isotope": "63Cu", "quadrupole_coupling_size_MHz": 3.58, "highest_NQR_line_MHz": 1.79}, "Cu2": {"Vzz_1e21_V_per_m2": 0.41, "asymmetry": 0.14, "Vzz_axis": "along c", "isotope": "63Cu", "quadrupole_coupling_size_MHz": 2.2, "highest_NQR_line_MHz": 1.1}, "Cu3": {"Vzz_1e21_V_per_m2": 0.191, "asymmetry": 0.73, "Vzz_axis": "along c", "isotope": "63Cu", "quadrupole_coupling_size_MHz": 1.02, "highest_NQR_line_MHz": 0.551}, "Cu4": {"Vzz_1e21_V_per_m2": 0.76, "asymmetry": 0.27, "Vzz_axis": "along c", "isotope": "63Cu", "quadrupole_coupling_size_MHz": 4.07, "highest_NQR_line_MHz": 2.06}, "Zn": {"Vzz_1e21_V_per_m2": -0.31, "asymmetry": 0.0, "isotope": "67Zn", "quadrupole_coupling_size_MHz": 0.9, "highest_NQR_line_MHz": 0.27}, "Fe": {"Vzz_1e21_V_per_m2": 13.6, "asymmetry": 0.05}, "Sn1": {"Vzz_1e21_V_per_m2": -0.59, "asymmetry": 0.0}, "Sn2": {"Vzz_1e21_V_per_m2": 1.08, "asymmetry": 0.49}, "S1": {"Vzz_1e21_V_per_m2": 10.3, "asymmetry": 0.3, "isotope": "33S", "quadrupole_coupling_size_MHz": 17.3, "highest_NQR_line_MHz": 8.76}, "S2": {"Vzz_1e21_V_per_m2": 10.5, "asymmetry": 0.08, "isotope": "33S", "quadrupole_coupling_size_MHz": 17.5, "highest_NQR_line_MHz": 8.78}, "S3": {"Vzz_1e21_V_per_m2": 10.8, "asymmetry": 0.07, "isotope": "33S", "quadrupole_coupling_size_MHz": 18.1, "highest_NQR_line_MHz": 9.06}}}, "structure": {"cell": {"a": 5.389, "c": 32.693}, "sites": [["Cu", "2a", 0, 0, 0], ["Cu", "2c", 0, 0.5, 0.25], ["Cu", "4e", 0, 0, 0.3335], ["Cu", "4f", 0, 0.5, 0.5833], ["Zn", "2b", 0, 0, 0.5], ["Fe", "4e", 0, 0, 0.1667], ["Sn", "2d", 0, 0.5, 0.75], ["Sn", "4f", 0, 0.5, 0.0833], ["S", "8g", 0.2346, 0.2586, 0.9598], ["S", "8g", 0.2389, 0.7366, 0.2067], ["S", "8g", 0.2388, 0.7379, 0.8734]], "relaxed_in": "r²SCAN", "starting_structure": "a calculated one from the Materials Project"}, "ground_state": {"method": "r²SCAN", "program": "dft", "energy_above_hull_meV_per_atom": 17, "magnetic_order": "antiferromagnetic"}, "notes_on_the_results": {"notes": ["By Löwdin's projections, Cu1's d orbitals hold 9.80 electrons, and dxy + dx²−y² − (dxz + dyz)/2 − dz² is −0.02, with z along the axis of Vzz; Cu2's d orbitals hold 9.78 electrons, and dxy + dx²−y² − (dxz + dyz)/2 − dz² is +0.02, with z along the axis of Vzz; Cu4's d orbitals hold 9.79 electrons, and dxy + dx²−y² − (dxz + dyz)/2 − dz² is +0.03, with z along the axis of Vzz. These counts move charge from anions to cations, so they compare only between sites with like neighbours, and to about 0.03 electron. A positive imbalance makes Vzz more positive, but uneven p orbitals, which aren't counted, often outweigh it.", "The gradients are those of the magnetic state, whose order, uneven filling of the orbitals or slight distortion can give a site a gradient or an asymmetry that the structure's symmetry forbids. Where it makes a site's atoms differ, the largest is given. Vzz runs from −0.59 to −0.52 at Sn1. An NQR line leaves out the hyperfine field of that order, which would split it.", "The remaining notes are on the crystal's structure and ground state.", "Without a U, the gap in r²SCAN of a compound with moments on an open d shell can be several times too narrow."]}, "run_times": {"this_property": ["r²SCAN single point with electric field gradients (96 atoms, 50 k-points, spin-polarised): 18 min on 32 vCPUs (AMD EPYC).", "r²SCAN single point (96 atoms, 50 k-points, spin-polarised): 23 min on 32 vCPUs (AMD EPYC).", "Together these used 22 vCPU-hours."]}}